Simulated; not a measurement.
{"formula": "Sr2ZnN2", "space_group": "I4/mmm", "property": "quasiparticle band gap", "method": {"name": "G₀W₀ from r²SCAN with the DFT code's correction for the incomplete basis and the self-energy's off-diagonal terms, without phonons or spin–orbit coupling, but for the values that name the coupling", "program": "The DFT code, with the basis correction and the off-diagonal terms from", "known_error": "In our tests on 8 compounds of Zn, G₀W₀ from r²SCAN with the basis correction and the self-energy's diagonal alone missed 4 measured band gaps by 0.3 eV on average (by 11% in the median) and by 0.6 at worst, and was too wide in 3 and too narrow in 1. It lay from 0.13 eV below to 1.20 eV above the 4 measured optical gaps, which excitons can lower, and differed from them by 18% in the median. Spin–orbit coupling was included in those tests. This record also has the off-diagonal terms, which usually narrow the gaps of Zn's oxides. With them and with spin–orbit coupling, in 3 compounds of Zn, G₀W₀ from r²SCAN missed 3 measured band gaps by 0.2 eV on average (by 9% in the median) and by 0.3 at worst, and was too wide in 2 and too narrow in 1."}, "notes": ["For the gap with spin–orbit coupling, each band edge is moved as the coupling moves it in r²SCAN.", "Coordinates of k are in the reciprocal axes of the conventional cell."], "caution": "Some of these results are doubtful; see the notes after them.", "values": {"band_gap_eV": 1.88, "gap_type": "direct, or nearly so", "valence_top_at": "Γ", "conduction_bottom_at": "Γ", "least_direct_gap_eV": 1.88, "numerical_error_eV": 0.25, "quasiparticle_weight_at_valence_top": 0.72, "quasiparticle_weight_at_conduction_bottom": 0.78, "gap_between_the_same_states_in_r²SCAN_eV": 1.15, "gap_between_the_same_states_with_bare_exchange_eV": 7.5, "band_gap_with_spin_orbit_eV": 1.85, "least_direct_gap_with_spin_orbit_eV": 1.85}, "structure": {"cell": {"a": 3.853, "c": 12.773}, "sites": [["Sr", "4e", 0, 0, 0.3415], ["Zn", "2a", 0, 0, 0], ["N", "4e", 0, 0, 0.1425]], "relaxed_in": "r²SCAN", "starting_structure": "a measured one from the Crystallography Open Database"}, "ground_state": {"method": "r²SCAN", "program": "dft", "energy_above_hull_meV_per_atom": 0, "band_gap_eV": 1.14, "magnetic_order": "none"}, "notes_on_the_results": {"notes": ["Other k-points, in another valley or along a flat band, lie so near an edge in energy that whether the gap is direct is too close to tell. Taken at face value, the valence band is about as high at the zone-boundary point k = (0, 0, 1) as at Γ.", "On 144 k-points, with the screening and the empty bands cut off at 100 eV, G₀W₀'s gap is an unconverged 1.67 eV between the two states that form the edges with the basis correction, but before the bands mix. Extrapolating the mesh, from 72 and 144 points, changes that by 0.00 eV. The DFT code's own correction for the incomplete basis, taken from two further runs on that finer mesh, one without it and one with it and with the program's own choice of bands and screening cutoff, changes it by +0.21 eV. The self-energy's off-diagonal terms, which let the bands mix, are from one more run on that mesh, and change the gap by −0.01 eV. The numerical error is about ±0.25 eV, mostly from the basis. The basis's share of that error isn't measured for this crystal, but is taken as 40% of the correction, and at least 0.25 eV. That of the mixing isn't estimated, and is left out.", "Where r²SCAN mixes Zn's filled 3d levels into the valence top, the off-diagonal terms can undo part of that and raise the top, though no second code has checked by how much.", "The weights Z, the gaps between the same states and any remark on the bands' order are for the states before they mix.", "The compact d levels of Zn converge very slowly with the basis in GW, so where they form a band edge, the gap rests on the DFT code's correction for that basis, and may be off by a few tenths of an eV. Its accuracy isn't established for Zn, where the error may be larger.", "The quasiparticle equation is linearised, but for the off-diagonal terms' effect, which is the difference between its roots with and without them. The weights Z are from the runs without the basis correction.", "The DFT code gives the quasiparticle levels and their correction for the basis, and our own scripts extrapolate them in k-points and interpolate them onto a denser mesh of k-points."]}, "run_times": {"this_property": ["G₀W₀@r²SCAN quasiparticle energies with their ground state, 2 runs (5 atoms, 236 bands, 100 eV screening cutoff): 14 s (72 k-points) and 28 s (144 k-points) on 4 vCPUs (AMD EPYC).", "r²SCAN single point with band energies (5 atoms, 100 k-points, bands at 19 k-points): 7 s on 4 vCPUs (Intel Xeon).", "G₀W₀@r²SCAN quasiparticle energies without the basis correction, with their ground state (5 atoms, 144 k-points, 236 bands, 100 eV screening cutoff): 51 s on 4 vCPUs (Intel Xeon).", "G₀W₀@r²SCAN quasiparticle energies with the basis correction, with their ground state (5 atoms, 144 k-points, 150 bands, 100 eV screening cutoff): 50 s on 4 vCPUs (Intel Xeon).", "G₀W₀@r²SCAN quasiparticle energies with the basis correction and off-diagonal terms, with their ground state (5 atoms, 144 k-points, 150 bands, 100 eV screening cutoff): 2.4 min on 4 vCPUs (Intel Xeon).", "r²SCAN+SOC single point with band energies (5 atoms, 100 k-points, with a search for the band edges over many further k-points): 6 s on 16 vCPUs (AMD EPYC).", "Together these used 21 vCPU-minutes."]}}